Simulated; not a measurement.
{"formula": "EuNi2Sb2", "space_group": "I4/mmm", "property": "magnetic moments under pressure", "method": {"name": "r²SCAN, from cells of slightly less and more volume with the shape and atoms relaxed, at 0 K", "program": "dft", "known_error": "In our tests of r²SCAN on three strongly magnetic metals, the net moment's fall with pressure was within 12% of the measured one in two of them, but three times too small in YFe₂, and in 29 crystals whose d ln m/d ln V was 1 or more, another meta-GGA found no magnetic order in half, and typically differed by a factor of two in the rest."}, "notes": ["The values leave out spin–orbit coupling.", "The remaining notes are on the crystal's structure and ground state.", "A real form can lie above another if it is made at high pressure or temperature. DFT can also misrank two forms, as r²SCAN puts rutile above anatase, and hcp Co above bcc.", "r²SCAN puts Eu's filled 4f levels too high, which narrows the gap of a compound of divalent Eu or closes it, and its volume can be 5% too small.", "r²SCAN can choose the wrong magnetic order in a metal."], "caution": "Some of these results are doubtful; see the notes after them.", "structure": {"cell": {"a": 4.378, "c": 10.713}, "sites": [["Eu", "2a", 0, 0, 0], ["Ni", "4d", 0, 0.5, 0.25], ["Sb", "4e", 0, 0, 0.3621]], "relaxed_in": "r²SCAN", "starting_structure": "a calculated one from the Materials Project"}, "values": {"log_moment_slope_with_log_volume": 0.02, "hydrostatic_bulk_modulus_GPa": 80.2}, "ground_state": {"method": "r²SCAN", "program": "dft", "energy_above_hull_meV_per_atom": 24, "magnetic_order": "antiferromagnetic"}, "notes_on_the_results": {"notes": ["With 2% less and more volume (steps of 0.02 in ln V), and the shape and atoms relaxed, in the same magnetic order, the pressure changes by +1.69 and −1.52 GPa, which is a bulk modulus of 80.2 GPa. Each 1% of volume changes a by 0.34% and c by 0.33%.", "The integral of the spin density's size, which is 1.43 μB per atom, changes by −0.04% when squeezed and by +0.05% when stretched, so d ln m/d ln V is 0.02.", "A small strain leads to a lower energy, so the structure may be unstable, and these results are for it with its symmetry kept.", "The remaining notes are on the crystal's structure and ground state.", "The crystal lies 24 meV per atom above another structure of this formula, one built by analogy with a form of PrNi₂Sb₂, in space group P4/nmm.", "Spin–orbit coupling takes the ground state's density of states at the Fermi level from 0.56 to 0.68 per eV per atom."]}, "run_times": {"this_property": ["r²SCAN relaxation in a fixed cell, 5 runs (10 atoms, 432 k-points, spin-polarised): from 23 s (2 steps) to 36 s (3 steps) on 16 vCPUs (AMD EPYC), summing to 2.3 min."]}}